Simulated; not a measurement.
{"formula": "Mo3Cr3Ga2", "space_group": "R32", "property": "band gap", "method": {"name": "HSE06, without phonons or spin–orbit coupling", "program": "dft", "known_error": "In our tests HSE06 closed several narrow gaps, of up to 0.3 eV, and an optical one of 0.75 eV. A zero can also be false where the real crystal has a lower symmetry."}, "notes": ["The remaining notes are on the crystal's structure and ground state.", "r²SCAN puts the magnetic metals Cr, Fe and Co too low in energy beside many of their compounds, so one that has been made can seem unstable, most of all where that element is among its competing phases.", "A non-collinear magnetic order, of which none was calculated, may be lower.", "r²SCAN can give a metal moments that are too large, or that the real one lacks, and can choose the wrong order."], "caution": "Some of these results are doubtful; see the notes after them.", "values": {"band_gap_eV": 0.0}, "structure": {"cell": {"a": 6.805, "c": 8.279}, "sites": [["Mo", "9d", 0.7528, 0, 0], ["Cr", "9e", 0.2559, 0, 0.5], ["Ga", "6c", 0, 0, 0.2591]], "relaxed_in": "r²SCAN", "starting_structure": "a calculated one from the Open Quantum Materials Database"}, "ground_state": {"method": "r²SCAN", "program": "dft", "energy_above_hull_meV_per_atom": 130, "band_gap_eV": 0.0, "magnetic_order": "ferrimagnetic"}, "notes_on_the_results": {"notes": ["Neither spin has a gap at the Fermi level in HSE06.", "The moments change markedly in HSE06: one on Cr is 2.46 μB, against 1.50 μB in r²SCAN.", "In a metal a hybrid usually overstates the moments of d electrons, so the larger moment needn't be the right one.", "The remaining notes are on the crystal's structure and ground state.", "In its magnetic order, a distortion strains the crystal by up to 0.4% and shifts atoms by up to 0.01 Å, which is averaged out in the structure that is given."]}, "run_times": {"this_property": ["HSE06 single point with band energies (8 atoms, 128 k-points, bands at 8 k-points, spin-polarised): 1.8 min on 16 vCPUs (AMD EPYC).", "HSE06 single point (8 atoms, 128 k-points, spin-polarised): 54 s on 16 vCPUs (AMD EPYC).", "Together these used 43 vCPU-minutes."]}}